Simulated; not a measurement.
{"material": "amorphous GeO₂", "defect": "C in place of Ge", "method": "These results are calculated by density functional theory, in the hybrid HSE06 unless a key names another functional. The film is modelled by 6 periodic cells, with no surface, which were chosen from 11 for a low energy and a wide gap. First the learned potential PET-MAD-S 1.6 quenched them from the melt at about 60 K/ps, with springs to keep hot anions from pairing. r²SCAN then aged each by keeping whichever of over 100 local disturbances lowered it, and r²SCAN+rVV10 relaxed it to zero stress. Plain r²SCAN then relaxed its atoms once more. Each site is a random Ge atom of a cell. The film only relaxes about the defect, and isn't melted or annealed with it, so an impurity that was there during growth may be bonded otherwise. Our plane-wave PAW DFT code relaxed each charge at fixed volume and spin, first in r²SCAN (500 eV) from distorted starts and from the neighbouring charges' structures, and then in HSE06 (450 eV) from the best of those, at the k-point (¼, ¼, ¼), with Γ too for the band edges. Spin–orbit coupling and zero-point motion are left out. Charged cells have Kumagai and Oba's correction, and vertical levels that of Gake et al., both in our own code, with the film's dielectric constants from perturbation theory in r²SCAN, at Γ in one to three of its cells.", "known_error": "In our tests, mostly on vacancies, H and main-group guests in oxides and nitrides, a site's thermodynamic level in HSE06 moved by 0.05 eV in VASP at the same structures (root mean square), by 0.2 in a cell four times as large, and by 0.2 with 60% more starts, which moved a mean of six sites by 0.1. Most hardly moved, and a few by 1 eV or more. Those starts moved HSE06's vertical levels by 0.4 eV, and formation energies in both HSE06 and r²SCAN by 0.2, apart from two sites in Si₃N₄. Where we compared them, HSE06's gaps of such cells lay from about 1.5 eV under measured ones (SiO₂ and AlN) to about 1 over (Nb₂O₅), so whether a level near an edge is in a real film's gap isn't settled.", "check_against_measurements": "In HSE06, eleven vertical levels in amorphous oxides were 0.9 eV from measured absorption, photoemission and detrapping energies (root mean square), which misses our bar of 0.6, though an absorption also has the attraction that these leave out. The error in a change was 1.2 eV, against 2.1 for predicting none. HSE06's thermodynamic levels in two silicate glasses failed against redox potentials in melts: under 80% of pairs were in order, and changes were worse than predicting none. A melt compensates each charge and these cells don't, and the errors follow the defect's charge, by about 1 eV for each unit.", "definitions": "A level is the Fermi level at which two relaxed charges are equal in energy, whatever barrier lies between them. A vertical level keeps the atoms of its first charge, and has no attraction between electron and hole. Each method's edges are its own highest filled and lowest empty levels of the same cell with nothing added. They can be tail states, and they and the film's own traps can lie on the miscoordinated atoms that a fast quench leaves. U is the level at which a charge gains an electron less that at which it loses one. It is given only at sites where every carrier is on or beside the defect, and the spin on the C changes in both steps with no bond between anions made or broken, so its mean needn't be the difference of the mean levels. A carrier counts as spread if under about half of it lies in a sphere of 15 atoms' volume. So small a cell can't hold a shallow, hydrogen-like state. A state with no unpaired electron is spin-restricted. Each method has its own state of each charge, which is the lowest that it found, except that one with a spread carrier has to be 0.7 eV lower to count, and one with a carrier trapped elsewhere 0.5 eV. Charges that weren't tried can be lower, as the film itself can trap further carriers. A bond is any contact within 0.45 Å of the covalent radii's sum that no third atom bridges at over 80°. Formation energies have the Fermi level at the method's own valence edge, and exchange atoms with graphite and Ge. They leave out what the glass itself gained, where undoing the defect shows a gain. If the C held all the change, its formal valence would be the charge plus 4. An atom's spin or share is that in its Voronoi cell.", "charges_tried": ["+1", "0", "−1", "−2"], "site": "5 of 6", "place_angstrom": [1.78, 11.07, 4.94], "bonds_of_the_Ge_that_was_there_in_r2scan": "O at 1.73, O at 1.74, O at 1.75, O at 1.75 Å", "the_host_cells_atoms_by_number_of_bonds_in_r2scan": {"Ge": {"4": 36}, "O": {"2": 72}}, "structure_before_relaxing_made_from_the_r2scan_host": {"lattice_angstrom": [[12.326, -0.205, -0.277], [-0.206, 11.805, -0.128], [-0.279, -0.127, 11.4]], "positions_angstrom": {"Ge1": [4.34, 6.1, 3.84], "Ge2": [3.3, 0.14, 9.24], "Ge3": [2.19, 4.35, 8.9], "Ge4": [5.08, 2.06, 2.57], "Ge5": [4.16, 5.97, 7.0], "Ge6": [8.89, 7.92, 3.61], "Ge7": [11.45, 9.47, 8.55], "Ge8": [5.05, 1.23, 6.77], "Ge9": [4.36, 2.43, 10.8], "Ge10": [7.1, 5.72, 4.65], "Ge11": [1.97, 9.57, 7.82], "Ge12": [6.59, 3.94, 7.17], "Ge13": [1.63, 4.59, 3.51], "Ge14": [11.07, 9.94, 3.8], "Ge15": [8.91, 7.89, 9.43], "Ge16": [0.25, 2.47, 1.56], "Ge17": [8.96, 4.91, 8.85], "Ge18": [4.72, 11.15, 3.91], "Ge19": [4.97, 8.71, 7.75], "Ge20": [1.49, 6.27, 11.2], "Ge21": [6.52, 8.93, 5.05], "Ge22": [4.21, 7.78, 1.2], "Ge23": [-0.07, 11.8, -0.16], "Ge24": [9.91, 2.14, 8.42], "Ge25": [0.57, 1.84, 8.25], "Ge26": [-0.16, 6.57, 2.27], "Ge27": [1.33, 9.04, 0.97], "Ge28": [6.85, 10.15, 9.62], "Ge29": [10.08, 4.5, 0.68], "Ge30": [7.22, 1.48, 10.13], "Ge31": [10.77, -0.15, 6.56], "Ge32": [2.85, 2.35, 4.96], "Ge33": [10.52, 0.23, 1.87], "Ge34": [8.05, 2.21, 1.78], "Ge35": [7.4, 8.48, 0.58], "O36": [3.23, 10.33, 4.32], "O37": [3.37, 3.57, 9.93], "O38": [3.03, 5.42, 2.92], "O39": [0.95, 1.52, 0.26], "O40": [9.11, 6.57, 8.31], "O41": [0.83, 5.72, 1.1], "O42": [0.9, 7.92, 10.92], "O43": [11.26, 3.22, 0.68], "O44": [4.82, 0.31, 2.57], "O45": [10.51, 10.1, 7.22], "O46": [8.13, 7.38, 10.91], "O47": [8.25, 8.95, 4.89], "O48": [11.92, 1.11, 2.44], "O49": [7.26, 4.5, 8.68], "O50": [7.61, 4.64, 5.91], "O51": [4.96, 4.43, 6.87], "O52": [0.27, 5.69, 3.72], "O53": [1.84, 3.76, 5.03], "O54": [7.19, -0.01, 9.24], "O55": [3.48, 6.52, 0.2], "O56": [4.59, 0.12, 8.04], "O57": [5.86, 2.55, 9.88], "O58": [3.05, 9.11, 1.33], "O59": [0.45, 8.76, 8.11], "O60": [2.81, 5.73, 8.04], "O61": [5.49, 0.42, 5.3], "O62": [8.57, 6.21, 3.86], "O63": [5.26, 9.51, 9.26], "O64": [1.95, 0.91, 4.52], "O65": [11.51, 1.82, 9.05], "O66": [6.77, 2.4, 2.94], "O67": [8.04, 8.41, 2.18], "O68": [6.19, 7.2, 5.11], "O69": [1.93, 1.17, 9.05], "O70": [0.47, 10.14, 4.3], "O71": [5.85, 9.59, 6.51], "O72": [3.6, 6.4, 5.4], "O73": [4.69, 7.49, 2.85], "O74": [10.52, 8.55, 9.69], "O75": [5.76, 5.04, 3.75], "O76": [10.76, 0.04, 0.12], "O77": [9.85, 3.79, 7.83], "O78": [0.74, 10.65, 0.89], "O79": [4.7, 2.92, 1.1], "O80": [6.48, 2.19, 7.13], "O81": [3.96, 0.72, 10.73], "O82": [5.35, 7.01, 7.78], "O83": [0.32, 8.25, 2.21], "O84": [8.77, 2.19, 9.74], "O85": [7.5, 10.12, -0.07], "O86": [5.73, 8.04, 0.39], "O87": [-0.04, 0.96, 6.87], "O88": [5.91, 9.89, 3.72], "O89": [9.18, 1.11, 2.51], "O90": [10.6, 8.24, 3.83], "O91": [9.54, 0.94, 7.18], "O92": [7.43, 1.29, 0.43], "O93": [7.95, 9.15, 8.67], "O94": [2.52, 10.31, 9.31], "O95": [3.27, 8.54, 7.31], "O96": [9.59, 4.95, 10.46], "O97": [1.19, 3.42, 7.83], "O98": [1.78, 10.89, 6.68], "O99": [1.07, 5.17, 9.96], "O100": [1.54, 3.29, 2.34], "O101": [10.51, 5.95, 1.6], "O102": [3.54, 2.09, 6.54], "O103": [10.4, 10.38, 2.26], "O104": [-0.26, 11.12, 9.6], "O105": [10.32, 11.2, 4.77], "O106": [8.61, 3.82, 1.36], "O107": [4.12, 2.75, 3.84], "C108": [1.78, 11.07, 4.94]}}, "gap_in_hse06_ev": 5.19, "gap_in_r2scan_ev": 3.9, "levels": [{"charges": "+1/0", "above_valence_edge_in_hse06_ev": 1.05, "below_conduction_edge_in_hse06_ev": 4.14, "above_valence_edge_in_r2scan_ev": 0.25, "notes_on_hse06": ["Here the spin changes on the atoms beside the C, and hardly on the C itself."]}, {"charges": "0/−1", "above_valence_edge_in_hse06_ev": 5.86, "below_conduction_edge_in_hse06_ev": -0.67, "above_valence_edge_in_r2scan_ev": 4.69, "notes_on_hse06": ["Here it lies above the conduction edge, so charge −1 is at best metastable.", "Here the spin changes on the atoms beside the C, and hardly on the C itself."]}, {"charges": "−1/−2", "above_valence_edge_in_hse06_ev": 3.71, "below_conduction_edge_in_hse06_ev": 1.48, "above_valence_edge_in_r2scan_ev": 2.89, "notes_on_hse06": ["Here a carrier lies mainly on the film's atoms beyond the defect's first neighbours at charge −2, in a trap that the film has anyway or that the defect made."]}, {"charges": "0/−2", "above_valence_edge_in_hse06_ev": 4.79, "below_conduction_edge_in_hse06_ev": 0.41, "above_valence_edge_in_r2scan_ev": 3.79, "notes_on_hse06": ["Here a carrier lies mainly on the film's atoms beyond the defect's first neighbours at charge −2, in a trap that the film has anyway or that the defect made."]}], "vertical_levels": [{"from_charge": "+1", "to_charge": "0", "above_valence_edge_in_hse06_ev": 3.96, "below_conduction_edge_in_hse06_ev": 1.24}, {"from_charge": "−1", "to_charge": "0", "above_valence_edge_in_hse06_ev": 2.17, "below_conduction_edge_in_hse06_ev": 3.03}, {"from_charge": "−1", "to_charge": "−2", "above_valence_edge_in_hse06_ev": 5.74, "below_conduction_edge_in_hse06_ev": -0.54, "notes_on_hse06": ["Here it lies within the conduction band."]}], "states_in_hse06": [{"charge": "+1", "unpaired_electrons": 1, "carriers": "on or beside the defect", "lowest_of_the_charges_tried_at_fermi_levels": "below 1.05 eV", "formation_energy_in_r2scan_ev": 2.34, "correction_included_in_hse06_ev": 0.13, "bonds_of_the_added_C": "O at 1.26, O at 1.27, O at 1.28 Å", "atoms_with_most_spin": [{"atom": "O36", "spin": 0.95, "from_the_added_atom_angstrom": 2.6, "bonds": "Ge at 1.78 Å"}], "other_minima": [{"uncorrected_energy_over_this_in_hse06_ev": 0.35, "unpaired_electrons": 1}], "unpaired_electrons_tried_in_either_method": [1], "starts": {"HSE06": 3, "r²SCAN": 14}, "largest_force_ev_per_angstrom": 0.022, "relaxed_positions_of_atoms_that_moved_over_0.15_angstrom": {"Ge1": [4.37, 5.83, 3.8], "Ge2": [3.28, 0.22, 9.03], "Ge4": [5.19, 1.62, 2.39], "Ge5": [4.28, 5.64, 6.81], "Ge6": [8.92, 8.21, 3.77], "Ge7": [11.31, 9.58, 8.51], "Ge8": [5.14, 1.04, 6.52], "Ge9": [4.18, 2.44, 10.8], "Ge10": [7.31, 5.73, 4.61], "Ge11": [1.84, 9.57, 7.72], "Ge12": [6.84, 3.75, 6.76], "Ge13": [1.78, 4.21, 3.31], "Ge14": [11.08, 10.2, 4.08], "Ge15": [8.83, 7.97, 9.58], "Ge16": [0.23, 2.67, 1.12], "Ge17": [8.75, 4.91, 9.02], "Ge18": [4.88, 10.87, 3.73], "Ge19": [4.72, 8.42, 7.92], "Ge20": [1.79, 6.62, 10.81], "Ge21": [6.46, 8.71, 5.34], "Ge24": [9.79, 2.18, 8.62], "Ge25": [0.4, 1.84, 8.39], "Ge26": [0.22, 6.48, 1.94], "Ge27": [1.58, 9.15, 0.96], "Ge28": [6.59, 10.08, 9.74], "Ge30": [7.01, 1.47, 10.23], "Ge31": [10.54, 0.06, 6.68], "Ge32": [2.71, 1.83, 4.73], "Ge33": [10.66, 0.37, 1.91], "Ge34": [8.07, 2.15, 1.95], "Ge35": [7.5, 8.63, 0.85], "O36": [3.16, 10.43, 3.83], "O37": [3.05, 3.62, 10.18], "O38": [3.5, 4.35, 3.53], "O39": [0.96, 1.5, 0.05], "O40": [8.91, 6.57, 8.55], "O41": [1.09, 5.86, 0.56], "O42": [1.14, 8.25, 10.78], "O43": [11.35, 3.44, 0.06], "O44": [5.54, -0.12, 2.38], "O45": [10.21, 10.36, 7.42], "O46": [8.23, 7.56, 11.16], "O47": [8.12, 9.12, 5.04], "O48": [11.77, 1.69, 2.2], "O49": [7.25, 4.32, 8.35], "O50": [7.94, 4.38, 5.52], "O51": [5.4, 4.48, 6.16], "O52": [0.78, 5.63, 3.38], "O53": [1.46, 3.0, 4.56], "O54": [6.86, -0.06, 9.42], "O55": [3.76, 6.8, -0.15], "O57": [5.69, 2.56, 9.88], "O58": [3.32, 9.21, 1.25], "O59": [0.22, 8.99, 7.82], "O60": [3.07, 4.55, 7.39], "O61": [5.66, 0.0, 5.23], "O62": [8.65, 6.49, 3.78], "O63": [5.07, 9.24, 9.42], "O64": [1.59, 0.34, 4.82], "O65": [11.31, 1.49, 9.15], "O67": [8.45, 8.94, 2.26], "O68": [6.55, 6.98, 5.59], "O69": [2.04, 1.33, 8.55], "O70": [0.36, 10.25, 5.16], "O71": [5.68, 9.31, 6.76], "O72": [3.81, 6.47, 5.34], "O73": [3.75, 6.97, 2.67], "O75": [6.03, 5.42, 3.46], "O76": [10.86, -0.07, 0.22], "O77": [9.96, 3.88, 8.28], "O78": [0.98, 10.76, 0.94], "O79": [4.64, 2.68, 1.12], "O80": [6.53, 2.04, 6.87], "O81": [3.77, 0.75, 10.6], "O82": [4.96, 6.7, 8.02], "O83": [0.6, 8.19, 2.08], "O84": [8.59, 2.08, 9.86], "O85": [7.15, 10.14, 0.06], "O86": [6.02, 7.8, 1.21], "O87": [-0.17, 0.96, 6.99], "O88": [5.59, 9.27, 3.91], "O89": [9.09, 0.83, 2.48], "O90": [10.6, 8.54, 4.11], "O91": [9.37, 1.25, 7.19], "O92": [7.26, 1.48, 0.56], "O93": [7.81, 9.19, 8.87], "O94": [2.43, 10.43, 9.09], "O95": [3.04, 8.4, 7.36], "O96": [8.8, 4.85, 10.76], "O97": [0.68, 3.55, 8.35], "O98": [2.02, 10.89, 6.42], "O99": [1.65, 5.92, 9.26], "O100": [1.61, 3.47, 1.75], "O101": [10.85, 5.86, 1.46], "O102": [3.69, 1.96, 6.13], "O103": [11.12, 10.73, 2.47], "O105": [10.13, 11.41, 4.89], "O106": [9.0, 3.62, 1.78], "O107": [3.75, 1.42, 3.41], "C108": [1.27, 11.12, 5.42]}}, {"charge": "0", "unpaired_electrons": 0, "lowest_of_the_charges_tried_at_fermi_levels": "above 1.05 eV and below 4.79 eV", "formation_energy_in_r2scan_ev": 2.58, "bonds_of_the_added_C": "O at 1.20, O at 1.32, O at 1.33 Å", "other_minima": [{"uncorrected_energy_over_this_in_hse06_ev": 0.22, "unpaired_electrons": 0}], "unpaired_electrons_tried_in_either_method": [0], "starts": {"HSE06": 2, "r²SCAN": 14}, "largest_force_ev_per_angstrom": 0.022, "relaxed_positions_of_atoms_that_moved_over_0.15_angstrom": {"Ge1": [4.25, 5.95, 3.98], "Ge2": [3.3, 0.12, 9.05], "Ge4": [5.21, 2.1, 2.43], "Ge5": [4.16, 5.99, 7.15], "Ge6": [8.57, 8.04, 3.45], "Ge8": [5.2, 1.24, 6.71], "Ge10": [6.99, 5.81, 4.81], "Ge11": [1.91, 9.32, 7.79], "Ge13": [1.61, 4.25, 3.49], "Ge14": [10.74, 10.01, 4.01], "Ge15": [8.8, 7.9, 9.26], "Ge16": [0.29, 2.43, 1.39], "Ge18": [4.47, 11.48, 3.92], "Ge21": [6.02, 8.99, 4.93], "Ge22": [4.17, 7.77, 1.35], "Ge23": [-0.07, 11.64, -0.06], "Ge26": [-0.12, 6.4, 2.44], "Ge27": [1.23, 8.94, 1.26], "Ge32": [3.05, 1.99, 4.77], "Ge35": [7.35, 8.48, 0.41], "O36": [0.87, 8.44, 5.54], "O38": [2.95, 5.26, 3.1], "O39": [0.99, 1.35, 0.2], "O41": [0.92, 5.7, 1.24], "O42": [0.82, 7.91, 11.16], "O43": [11.34, 3.21, 0.48], "O44": [5.11, 0.34, 2.49], "O45": [10.75, 10.07, 7.2], "O46": [7.77, 7.34, 10.56], "O47": [7.54, 9.28, 4.15], "O49": [7.35, 4.46, 8.8], "O50": [7.57, 4.81, 6.09], "O51": [4.94, 4.44, 7.17], "O52": [0.24, 5.32, 3.78], "O53": [1.69, 3.07, 4.78], "O58": [2.95, 9.0, 1.65], "O59": [0.47, 8.54, 8.38], "O60": [2.8, 5.82, 8.19], "O61": [5.72, 0.38, 5.28], "O62": [8.31, 6.37, 3.86], "O64": [3.03, 0.26, 4.38], "O66": [6.83, 2.58, 2.85], "O67": [8.4, 8.18, 1.74], "O68": [6.04, 7.26, 5.24], "O69": [1.94, 1.06, 8.59], "O70": [0.14, 10.39, 4.65], "O72": [3.54, 6.26, 5.54], "O73": [4.72, 7.25, 2.91], "O75": [5.69, 4.95, 4.02], "O78": [0.64, 10.55, 1.11], "O81": [3.83, 0.73, 10.59], "O83": [0.27, 8.11, 2.5], "O86": [5.64, 8.29, 0.6], "O87": [-0.18, 1.1, 6.78], "O88": [4.74, 9.76, 3.99], "O90": [10.16, 8.37, 4.1], "O91": [9.5, 0.85, 7.44], "O93": [7.98, 9.25, 8.51], "O94": [2.53, 10.3, 9.09], "O96": [9.7, 5.09, 10.43], "O98": [1.41, 10.4, 6.44], "O100": [1.63, 3.24, 2.06], "O101": [10.58, 5.83, 1.66], "O102": [3.74, 2.13, 6.36], "O103": [10.38, 10.46, 2.39], "O104": [-0.22, 10.96, 9.72], "O105": [9.96, 11.25, 4.95], "O106": [8.69, 3.82, 1.21], "O107": [4.15, 2.73, 3.65], "C108": [0.8, 9.64, 5.53]}}, {"charge": "−1", "unpaired_electrons": 1, "carriers": "on or beside the defect", "formation_energy_in_r2scan_ev": 7.27, "correction_included_in_hse06_ev": 0.29, "bonds_of_the_added_C": "O at 1.26, O at 1.27, O at 1.32 Å", "atoms_with_most_spin": [{"atom": "Ge14", "spin": 0.47, "from_the_added_atom_angstrom": 2.9, "bonds": "O at 1.77, O at 1.84, O at 2.01, O at 2.16 Å"}, {"atom": "O90", "spin": 0.16, "from_the_added_atom_angstrom": 4.4, "bonds": "Ge at 1.75, Ge at 2.12, Ge at 2.16 Å"}, {"atom": "O105", "spin": 0.14, "from_the_added_atom_angstrom": 3.7, "bonds": "Ge at 1.72, Ge at 1.84 Å"}, {"atom": "O70", "spin": 0.1, "from_the_added_atom_angstrom": 1.3, "bonds": "C at 1.26, Ge at 2.01 Å"}], "unpaired_electrons_tried_in_either_method": [1], "starts": {"HSE06": 1, "r²SCAN": 19}, "largest_force_ev_per_angstrom": 0.04, "relaxed_positions_of_atoms_that_moved_over_0.15_angstrom": {"Ge1": [4.18, 6.06, 4.01], "Ge3": [2.2, 4.47, 9.11], "Ge5": [4.12, 6.04, 7.22], "Ge6": [8.81, 7.79, 3.41], "Ge8": [5.06, 1.36, 6.68], "Ge10": [6.94, 5.83, 4.79], "Ge11": [1.93, 9.44, 7.72], "Ge12": [6.54, 4.03, 7.34], "Ge13": [1.41, 4.54, 3.52], "Ge14": [11.3, 9.74, 3.99], "Ge18": [4.26, 11.36, 4.0], "Ge20": [1.29, 6.23, 11.5], "Ge21": [6.4, 9.07, 4.88], "Ge22": [4.13, 7.69, 1.32], "Ge25": [0.64, 2.01, 8.25], "Ge26": [-0.5, 6.71, 2.61], "Ge27": [1.31, 9.01, 1.19], "Ge31": [10.97, -0.08, 6.53], "Ge32": [2.98, 2.25, 4.76], "Ge33": [10.66, 0.13, 2.1], "Ge34": [8.13, 2.08, 1.8], "Ge35": [7.26, 8.39, 0.44], "O36": [3.04, 10.03, 4.74], "O38": [2.78, 5.53, 3.16], "O41": [0.5, 5.85, 1.35], "O42": [0.83, 7.9, 11.14], "O45": [10.65, 10.18, 7.23], "O46": [7.96, 7.32, 10.72], "O47": [8.14, 8.98, 4.55], "O49": [7.32, 4.5, 8.82], "O50": [7.48, 4.86, 6.11], "O51": [4.88, 4.49, 7.29], "O52": [0.05, 5.59, 3.89], "O53": [1.65, 3.38, 4.83], "O55": [3.29, 6.42, 0.46], "O56": [4.53, 0.23, 7.91], "O58": [3.04, 9.06, 1.5], "O60": [2.79, 5.91, 8.33], "O62": [8.32, 6.16, 3.81], "O64": [2.9, 0.57, 4.38], "O67": [7.98, 8.29, 1.98], "O68": [6.09, 7.34, 5.15], "O70": [0.94, 10.32, 4.06], "O72": [3.52, 6.33, 5.61], "O73": [4.68, 7.34, 2.93], "O75": [5.59, 5.01, 4.06], "O76": [10.81, -0.05, 0.33], "O79": [4.85, 2.91, 1.04], "O83": [0.37, 8.26, 2.47], "O85": [7.4, 10.04, -0.15], "O86": [5.58, 7.95, 0.38], "O87": [0.15, 1.03, 6.9], "O88": [5.44, 9.98, 3.76], "O90": [10.56, 7.78, 3.47], "O91": [9.7, 0.99, 7.11], "O92": [7.56, 1.18, 0.41], "O94": [2.43, 10.43, 9.04], "O97": [1.25, 3.61, 7.93], "O98": [1.36, 10.25, 6.21], "O99": [1.03, 5.07, 10.25], "O100": [1.48, 3.45, 2.15], "O101": [10.29, 5.88, 1.69], "O102": [3.63, 2.32, 6.39], "O103": [10.65, 10.28, 2.43], "O105": [10.62, 11.27, 4.75], "O106": [8.62, 3.68, 1.28], "O107": [4.16, 2.91, 3.65], "C108": [1.8, 10.22, 4.97]}}, {"charge": "−2", "unpaired_electrons": 0, "carriers": "some trapped elsewhere in the film", "lowest_of_the_charges_tried_at_fermi_levels": "above 4.79 eV", "formation_energy_in_r2scan_ev": 10.16, "correction_included_in_hse06_ev": 1.15, "bonds_of_the_added_C": "O at 1.21, O at 1.31, O at 1.32 Å", "trapped_pairs": [{"what": "a pair of electrons", "mainly_on": [{"atom": "Ge14", "share": 0.48, "from_the_added_atom_angstrom": 3.5, "bonds": "O at 1.83, O at 1.90 Å"}, {"atom": "O105", "share": 0.17, "from_the_added_atom_angstrom": 4.1, "bonds": "Ge at 1.70, Ge at 1.90 Å"}]}], "other_minima": [{"uncorrected_energy_over_this_in_hse06_ev": 0.4, "unpaired_electrons": 0}], "unpaired_electrons_tried_in_either_method": [0, 2], "starts": {"HSE06": 2, "r²SCAN": 31}, "largest_force_ev_per_angstrom": 0.023, "relaxed_positions_of_atoms_that_moved_over_0.15_angstrom": {"Ge1": [4.13, 6.09, 3.96], "Ge2": [3.15, 0.1, 9.02], "Ge3": [2.18, 4.48, 9.1], "Ge5": [4.05, 6.04, 7.14], "Ge6": [8.89, 7.55, 3.29], "Ge10": [6.91, 5.64, 4.61], "Ge11": [2.04, 9.64, 8.04], "Ge12": [6.47, 4.02, 7.22], "Ge13": [1.37, 4.59, 3.49], "Ge14": [11.18, 9.85, 4.27], "Ge18": [4.93, 11.27, 3.91], "Ge20": [1.31, 6.19, 11.56], "Ge21": [6.65, 8.84, 4.94], "Ge23": [-0.1, 11.68, 0.02], "Ge25": [0.61, 2.01, 8.35], "Ge26": [-0.54, 6.71, 2.65], "Ge27": [1.31, 8.97, 1.22], "Ge31": [10.85, 0.09, 6.55], "Ge32": [2.87, 2.29, 4.79], "Ge33": [10.55, 0.06, 2.17], "Ge35": [7.31, 8.42, 0.43], "O36": [3.29, 10.83, 4.44], "O37": [3.51, 3.71, 9.9], "O38": [2.78, 5.5, 3.08], "O39": [0.9, 1.4, 0.4], "O41": [0.61, 5.78, 1.47], "O42": [0.81, 7.84, 11.19], "O43": [11.3, 3.21, 0.47], "O44": [5.01, 0.31, 2.52], "O45": [10.6, 10.33, 7.25], "O46": [8.0, 7.37, 10.68], "O47": [8.35, 8.65, 4.61], "O48": [11.76, 1.27, 2.57], "O51": [4.81, 4.48, 7.03], "O52": [-0.01, 5.54, 3.92], "O53": [1.75, 3.6, 4.92], "O55": [3.33, 6.44, 0.44], "O56": [4.7, 0.26, 8.09], "O60": [2.74, 5.91, 8.26], "O61": [5.78, 0.45, 5.31], "O62": [8.21, 5.95, 3.53], "O64": [2.1, 0.8, 4.19], "O65": [11.51, 1.96, 9.11], "O67": [8.04, 8.31, 1.97], "O69": [1.93, 1.38, 9.23], "O70": [1.15, 10.54, 4.07], "O71": [6.01, 9.53, 6.41], "O72": [3.48, 6.45, 5.54], "O75": [5.46, 4.95, 3.93], "O76": [10.77, -0.13, 0.4], "O78": [0.77, 10.59, 1.05], "O81": [3.95, 0.72, 10.54], "O83": [0.44, 8.2, 2.52], "O87": [0.02, 1.2, 6.93], "O89": [9.06, 0.89, 2.57], "O90": [10.59, 7.48, 3.42], "O93": [8.01, 9.26, 8.58], "O94": [2.64, 10.26, 9.58], "O97": [1.2, 3.61, 7.96], "O98": [2.05, 11.22, 7.34], "O99": [1.04, 5.08, 10.28], "O101": [10.35, 5.87, 1.51], "O102": [3.57, 2.0, 6.34], "O103": [10.55, 10.25, 2.6], "O104": [-0.27, 11.12, 9.76], "O105": [10.42, 11.51, 4.78], "O106": [8.69, 3.63, 1.26], "O107": [4.12, 2.69, 3.68], "C108": [2.08, 11.31, 4.2]}}]}